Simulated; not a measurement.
{"material": "amorphous SiO₂/largely crystalline HfO₂ with an oxide layer of La, at 3.6×10¹⁴ cations/cm²", "family": "thinner and thicker dipole layers between amorphous silica and largely crystalline hafnia", "design": {"dopant": "La", "codopant": null, "share": 50, "cations": 4}, "added_cations_1e14_per_cm2": {"La": 3.63}, "method": "Learned potentials made this structure. NEP89 quenched the two films, and PET-MAD relaxed them, and then, with every mass set to 25 u, melted the middle of the stack at 5000 K, held it at 3200 K for 4.5 ps, cooled it to 1400 K in 9 ps and then to 100 K, and relaxed it. r²SCAN at 500 eV (PAW, Γ point, dipole correction) then relaxed it for up to 12 steps, towards 0.12 eV/Å. Atoms tagged 0 stayed where the potentials put them, and those tagged 2 moved as one body. The undoped stacks' and crystalline oxides' values were calculated beforehand in the DFT code, with the same PAW files. A threshold shift is the vacuum step of a blank, which is the same stack with a layer of HfO₂, less this stack's. The blank's layer has as many cations as this one. What HSE06 adds to the blank is taken from a blank with eight. No cell was tested for whether bonds still join the silica to the hafnia.", "check_against_measurements": "At this dose the method failed its check. With La, Al and Y, mean shifts from the blank were 0.165 V off, where predicting no shift gives 0.166, though the three came out in the measured order. From the stack with no layer, which wasn't the check's zero, they were 0.05 V off. The measured values were interpolated or scaled from other doses, and the other elements and quantities are unchecked at this one. Measured with La alone, in other stacks: −55 mV for each 10¹⁴/cm² (Suarez-Segovia et al., IEEE Electron Device Letters), and −0.35 V from a cap of unknown dose (Sato et al., VLSI Symposium 2008).", "limits": "There is no silicon channel, gate metal or fixed charge, and the layer was put at the interface by hand. The potentials have no explicit long-range electrostatics. PET-MAD's energies favour large dipoles more than r²SCAN's do, so it probably exaggerates differences between layers. The slab's free faces can set its gap. The melt's height is fixed by an assumed volume for each oxide, which the added thickness mostly repeats.", "note": "This is one small glass. Its step scatters from glass to glass by 0.6 to 1.2 V, depending on the layer, so only the mean of many is a prediction. A state's shares are as the DFT code divides it among the atoms, and another division would give other shares.", "zero_of_the_shifts": "The blank only adds HfO₂ to HfO₂, which should shift nothing, yet its vacuum step lies 0.21 ± 0.05 V from that of the stack with no layer, for an unknown cause. So the zero of these shifts is unsure by about that much, and those from the blank were mostly more negative than the measured ones.", "threshold_shift_of_all_cells_V": {"mean": -0.358, "standard_error": 0.069, "cells": 128, "mean_from_the_stack_with_no_layer": -0.145}, "r2SCAN": {"vacuum_step_hafnia_less_silica_eV": -1.379, "slab_gap_eV": 4.031, "highest_filled_state_shares": {"O": 0.94, "Si": 0.02, "Hf": 0.0, "La": 0.03}, "lowest_empty_state_shares": {"O": 0.29, "Si": 0.0, "Hf": 0.34, "La": 0.37}, "threshold_shift_V": 1.054, "largest_force_left_eV_per_angstrom": 0.049, "dopants": {"La": {"effective_coordination_number": 4.63, "oxygen_bond_angstrom": 2.407, "share_of_its_oxygens_on_Si": 0.42, "share_of_its_oxygens_on_Hf": 0.68}}, "Si_O_Si_bridges": 44, "oxygens_on_one_Si": 8, "O_O_bonds": 0}, "structure_from_the_learned_potentials": {"cell_angstrom": [10.5, 10.5, 28.0], "elements": "O Si O O O O Si O O O Si O O O Si O O Si O Si O Si O O O Si O Si Si O Si Si O O O O Si O O O O O Si O O O O O Si Si Si Si O O O O O O O O Si O O Si Si Si O O Si O Si O Hf O O O Hf Hf Hf O O O Hf Hf O O O Hf Hf O O Hf O O O O Hf O O Hf Hf Hf O O O O O O Hf O Hf O O O O O Hf O Hf Hf O Hf O Hf O O O O O O Hf O Hf O O O O O Hf Hf O O O O O O O La O O O La La La", "tags": "1010111101100101101110101000101111011100001000010010101001000001011011002222222111221221121211111221122211222111212121212121212122112212121112111111111111", "positions_angstrom": [[0.301, 3.151, 14.482], [9.276, 6.598, 8.737], [3.097, 0.2, 11.36], [2.996, 5.014, 5.02], [6.936, 3.129, 10.465], [1.317, 6.083, 14.434], [2.094, 6.24, 13.039], [8.704, 9.249, 14.199], [1.563, 6.036, 6.751], [9.149, 6.167, 10.315], [10.329, 0.937, 11.818], [9.256, 2.443, 7.305], [2.486, 1.594, 8.744], [5.964, 10.248, 13.351], [8.118, 1.306, 7.194], [7.204, 0.616, 11.184], [4.606, 3.488, 11.364], [5.619, 5.34, 8.291], [5.065, 1.227, 9.931], [4.213, 10.385, 10.219], [9.589, 4.675, 12.499], [3.418, 9.474, 7.274], [2.976, 4.868, 12.833], [8.483, 7.932, 8.219], [3.073, 2.315, 13.049], [4.455, 5.193, 5.723], [5.246, 6.572, 5.361], [1.819, 4.564, 6.088], [6.44, 9.837, 11.868], [4.248, 5.209, 7.381], [2.674, 0.731, 12.815], [1.358, 2.474, 9.589], [1.063, 0.789, 12.851], [3.093, 7.496, 13.079], [0.328, 7.123, 8.684], [6.515, 5.023, 12.368], [8.918, 8.798, 12.629], [2.061, 3.304, 10.79], [0.644, 3.569, 8.592], [4.739, 2.2, 7.437], [10.146, 8.079, 6.309], [4.772, 8.794, 6.698], [9.983, 6.063, 11.734], [6.522, 4.073, 7.772], [7.016, 1.912, 6.16], [3.622, 9.763, 8.877], [6.17, 6.789, 7.819], [5.216, 9.33, 10.932], [5.922, 2.996, 6.681], [5.887, 7.631, 6.446], [6.642, 1.6, 10.027], [8.675, 8.676, 6.793], [9.346, 2.003, 12.563], [8.685, 10.321, 6.842], [0.294, 1.461, 10.336], [0.257, 4.085, 5.984], [2.465, 3.141, 6.609], [1.094, 6.196, 11.707], [2.119, 8.528, 7.127], [7.323, 1.287, 8.608], [10.026, 3.853, 7.438], [3.101, 0.407, 6.541], [5.366, 3.873, 5.421], [5.964, 4.291, 11.07], [0.922, 7.451, 7.19], [9.543, 3.372, 13.492], [8.118, 3.434, 14.297], [9.201, 5.213, 7.838], [3.142, 3.552, 11.97], [5.58, 5.346, 9.882], [3.167, 1.871, 7.289], [7.318, 8.254, 5.955], [9.659, 2.444, 21.45], [8.304, 9.448, 22.911], [3.054, 5.944, 22.921], [8.304, 5.944, 22.912], [9.672, 5.943, 21.444], [7.003, 4.192, 22.55], [9.672, 9.446, 21.442], [9.206, 5.984, 19.301], [4.152, 9.437, 19.313], [9.55, 9.434, 19.284], [1.757, 7.694, 22.551], [7.009, 7.695, 22.542], [3.752, 4.077, 17.191], [8.246, 0.708, 20.96], [5.854, 2.446, 22.979], [2.721, 4.222, 18.924], [8.307, 7.762, 18.838], [2.996, 4.187, 20.97], [1.74, 5.925, 18.541], [1.749, 0.696, 22.558], [6.512, 4.17, 18.122], [7.008, 9.344, 18.96], [4.262, 5.927, 19.236], [6.392, 9.479, 16.037], [5.439, 9.782, 17.794], [0.602, 2.444, 22.98], [5.525, 4.192, 21.166], [7.013, 5.25, 14.286], [5.326, 5.871, 17.428], [4.42, 5.945, 21.448], [0.276, 4.192, 21.167], [5.864, 5.95, 22.97], [9.127, 0.3, 17.017], [9.562, 4.199, 17.159], [3.008, 7.697, 20.966], [5.524, 0.698, 21.166], [4.408, 2.446, 21.457], [1.654, 2.586, 18.679], [2.664, 0.858, 18.829], [5.649, 5.049, 15.664], [5.865, 9.443, 22.972], [6.547, 1.157, 18.046], [5.535, 7.696, 21.154], [5.692, 2.152, 15.583], [7.002, 0.697, 22.549], [9.149, 2.379, 19.31], [4.419, 9.446, 21.45], [0.319, 9.557, 17.514], [3.045, 2.447, 22.939], [2.771, 7.746, 18.658], [8.246, 4.186, 20.962], [8.477, 4.17, 18.689], [0.612, 5.948, 22.974], [3.082, 0.105, 14.228], [3.053, 9.448, 22.922], [4.059, 0.797, 17.328], [0.276, 0.699, 21.167], [2.995, 0.708, 20.971], [5.263, 2.631, 17.415], [1.449, 0.596, 16.966], [1.751, 4.192, 22.557], [8.296, 2.446, 22.93], [9.354, 8.024, 17.069], [0.286, 7.695, 21.157], [6.371, 7.261, 14.393], [8.259, 7.697, 20.957], [8.3, 0.603, 18.787], [7.809, 7.997, 15.552], [1.653, 9.536, 19.067], [0.612, 9.442, 22.973], [4.184, 2.471, 19.329], [1.572, 8.064, 17.005], [8.585, 6.181, 15.147], [9.547, 7.333, 12.642], [7.49, 8.623, 11.901], [0.245, 5.99, 16.363], [4.355, 7.79, 17.23], [9.711, 9.945, 11.795], [6.996, 6.975, 17.512], [2.062, 2.151, 15.478], [4.383, 8.61, 14.456], [7.419, 1.032, 14.894]]}, "structure_after_r2SCAN": {"cell_angstrom": [10.5, 10.5, 28.0], "elements": "O Si O O O O Si O O O Si O O O Si O O Si O Si O Si O O O Si O Si Si O Si Si O O O O Si O O O O O Si O O O O O Si Si Si Si O O O O O O O O Si O O Si Si Si O O Si O Si O Hf O O O Hf Hf Hf O O O Hf Hf O O O Hf Hf O O Hf O O O O Hf O O Hf Hf Hf O O O O O O Hf O Hf O O O O O Hf O Hf Hf O Hf O Hf O O O O O O Hf O Hf O O O O O Hf Hf O O O O O O O La O O O La La La", "tags": "1010111101100101101110101000101111011100001000010010101001000001011011002222222111221221121211111221122211222111212121212121212122112212121112111111111111", "positions_angstrom": [[0.206, 3.294, 14.437], [9.276, 6.598, 8.737], [3.079, 0.194, 11.328], [2.996, 5.014, 5.02], [6.938, 3.131, 10.442], [1.303, 6.206, 14.289], [2.058, 6.236, 12.875], [8.664, 9.278, 14.097], [1.563, 6.036, 6.751], [9.078, 6.177, 10.292], [10.311, 0.971, 11.79], [9.256, 2.443, 7.305], [2.486, 1.594, 8.744], [5.918, 10.203, 13.266], [8.118, 1.306, 7.194], [7.204, 0.617, 11.172], [4.644, 3.45, 11.427], [5.619, 5.34, 8.291], [5.059, 1.236, 9.924], [4.214, 10.386, 10.206], [9.488, 4.707, 12.451], [3.418, 9.474, 7.274], [2.939, 4.851, 12.807], [8.483, 7.932, 8.219], [3.059, 2.293, 13.029], [4.455, 5.193, 5.723], [5.246, 6.572, 5.361], [1.819, 4.564, 6.088], [6.444, 9.808, 11.802], [4.248, 5.209, 7.381], [2.652, 0.715, 12.779], [1.367, 2.482, 9.578], [1.04, 0.835, 12.834], [3.051, 7.488, 12.767], [0.328, 7.123, 8.684], [6.538, 5.082, 12.266], [8.934, 8.823, 12.539], [2.1, 3.299, 10.763], [0.644, 3.569, 8.592], [4.739, 2.2, 7.437], [10.146, 8.079, 6.309], [4.772, 8.794, 6.698], [9.94, 6.064, 11.68], [6.522, 4.073, 7.772], [7.016, 1.912, 6.16], [3.622, 9.763, 8.877], [6.17, 6.789, 7.819], [5.227, 9.309, 10.863], [5.922, 2.996, 6.681], [5.887, 7.631, 6.446], [6.637, 1.601, 10.02], [8.675, 8.676, 6.793], [9.315, 2.018, 12.539], [8.685, 10.321, 6.842], [0.284, 1.497, 10.32], [0.257, 4.085, 5.984], [2.465, 3.141, 6.609], [1.045, 6.091, 11.572], [2.119, 8.528, 7.127], [7.323, 1.287, 8.608], [10.026, 3.853, 7.438], [3.101, 0.407, 6.541], [5.366, 3.873, 5.421], [5.954, 4.283, 11.034], [0.922, 7.451, 7.19], [9.445, 3.412, 13.438], [7.996, 3.446, 14.203], [9.201, 5.213, 7.838], [3.154, 3.533, 11.962], [5.505, 5.324, 9.869], [3.167, 1.871, 7.289], [7.318, 8.254, 5.955], [9.39, 2.47, 21.249], [8.035, 9.474, 22.71], [2.784, 5.97, 22.719], [8.034, 5.969, 22.711], [9.402, 5.969, 21.242], [6.733, 4.217, 22.348], [9.402, 9.471, 21.24], [8.964, 6.009, 19.122], [3.908, 9.476, 19.107], [9.321, 9.466, 19.086], [1.488, 7.72, 22.349], [6.739, 7.72, 22.34], [3.527, 4.068, 16.977], [7.976, 0.734, 20.759], [5.585, 2.472, 22.777], [2.499, 4.24, 18.718], [8.088, 7.784, 18.643], [2.726, 4.212, 20.768], [1.508, 5.932, 18.333], [1.48, 0.722, 22.356], [6.271, 4.209, 17.922], [6.783, 9.369, 18.77], [4.009, 5.952, 19.038], [6.222, 9.465, 15.889], [5.225, 9.806, 17.607], [0.332, 2.47, 22.779], [5.255, 4.218, 20.964], [6.877, 5.266, 14.19], [5.106, 5.905, 17.24], [4.15, 5.97, 21.247], [0.006, 4.218, 20.966], [5.594, 5.975, 22.769], [8.898, 0.315, 16.818], [9.298, 4.252, 16.971], [2.739, 7.722, 20.765], [5.254, 0.724, 20.964], [4.138, 2.471, 21.256], [1.447, 2.608, 18.405], [2.441, 0.862, 18.624], [5.376, 5.189, 15.446], [5.596, 9.469, 22.77], [6.338, 1.172, 17.825], [5.265, 7.722, 20.953], [5.527, 2.262, 15.412], [6.733, 0.723, 22.348], [8.904, 2.408, 19.107], [4.15, 9.472, 21.248], [0.106, 9.567, 17.322], [2.776, 2.473, 22.737], [2.542, 7.762, 18.453], [7.977, 4.211, 20.76], [8.234, 4.207, 18.498], [0.343, 5.974, 22.773], [3.049, 0.043, 14.162], [2.784, 9.473, 22.721], [3.846, 0.837, 17.13], [0.006, 0.724, 20.965], [2.725, 0.734, 20.77], [5.053, 2.652, 17.245], [1.25, 0.587, 16.776], [1.481, 4.217, 22.355], [8.026, 2.472, 22.728], [9.155, 8.038, 16.899], [0.017, 7.721, 20.956], [6.294, 7.294, 14.16], [7.99, 7.722, 20.755], [8.075, 0.626, 18.591], [7.659, 8.043, 15.376], [1.413, 9.55, 18.883], [0.342, 9.467, 22.772], [3.941, 2.491, 19.143], [1.354, 8.075, 16.823], [8.446, 6.219, 14.993], [9.621, 7.386, 12.565], [7.522, 8.618, 11.792], [0.074, 5.987, 16.137], [4.144, 7.826, 17.038], [9.73, 9.971, 11.715], [6.787, 6.978, 17.338], [1.967, 2.197, 15.388], [4.263, 8.513, 14.281], [7.257, 1.071, 14.79]]}, "run_times": ["melt and quench of 2 cells with the learned potential PET-MAD, 64 runs (154 atoms): 1,943 to 4,357 s each on 4 vCPUs (AMD EPYC, Intel Xeon).", "r²SCAN relaxation, 128 runs (154 atoms): 103 to 865 s each on 16 vCPUs (AMD EPYC, Intel Xeon).", "HSE06 single point, 4 runs (154 atoms): 361 to 417 s each on 16 vCPUs (AMD EPYC)."]}